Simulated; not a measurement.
{"formula": "Cs3KTe2", "space_group": "P-4m2", "property": "spin–orbit splittings at the band edges", "method": {"name": "r²SCAN with spin–orbit coupling", "program": "dft", "known_error": "In our tests on 11 semiconductors with no atom heavier than tellurium, r²SCAN's split-off energies were typically 5% under the measured ones (in Carrier and Wei, arXiv:cond-mat/0403409), while its gaps are usually too narrow, and its spin splittings have had only one test against measurement (Sakano et al., arXiv:1205.3005)."}, "notes": ["The bands, and so the gap, were made self-consistent with spin–orbit coupling, with no atom moved.", "The remaining notes are on the crystal's structure and ground state.", "The gap in r²SCAN+rVV10 is typically 20 to 30% too narrow, by our tests.", "With spin–orbit coupling a gap in r²SCAN+rVV10 is usually too narrow, so it needn't be nearer the real one than the gap without."], "values": {"r²SCAN_gap_without_the_coupling_eV": 2.15, "r²SCAN_gap_with_the_coupling_eV": 2.05, "valence_top_at": "M", "conduction_bottom_at": "Γ", "valence_spin_splitting_meV": 0, "valence_spin_splitting_coefficient_α_eV_Å": "under 0.05", "conduction_spin_splitting_meV": 0, "conduction_spin_splitting_coefficient_α_eV_Å": "under 0.05"}, "structure": {"cell": {"a": 6.16, "c": 8.698}, "sites": [["Cs", "1a", 0, 0, 0], ["Cs", "1b", 0.5, 0.5, 0], ["Cs", "1c", 0.5, 0.5, 0.5], ["K", "1d", 0, 0, 0.5], ["Te", "2g", 0, 0.5, 0.2611]], "relaxed_in": "r²SCAN+rVV10", "starting_structure": "a calculated one from the Open Quantum Materials Database"}, "ground_state": {"method": "r²SCAN+rVV10", "program": "dft", "energy_above_hull_meV_per_atom": 56, "magnetic_order": "none"}, "notes_on_the_results": {"notes": ["Without the coupling, the valence edge at M has three levels within 122 meV. With it, the second pair of levels there lies 84 meV lower than the first, and the third 289 meV lower. The closest fit to one threefold level has a split-off energy of 230 meV. That doesn't count as a value, since without the coupling another level lies only 111 meV beyond them, and may be among those pairs.", "Without the coupling, the conduction edge isn't a threefold level that lies clear of the other bands, so it gets no split-off energy.", "Spins at the valence edge: the band's two branches lie within 1 meV of each other. Near M they have no splitting that is linear in k, or one with a coefficient under 0.05 eV Å. The fit gives about 0.045, which is too small to be resolved here.", "Spins at the conduction edge: the band's two branches lie within 1 meV of each other. Near Γ they have no splitting that is linear in k, or one with a coefficient under 0.05 eV Å."]}, "run_times": {"this_property": ["r²SCAN single point, 2 runs (6 atoms): 12 s (36 k-points) and 13 s (108 k-points) on 4 vCPUs (Intel Xeon).", "r²SCAN single point with band energies, 3 runs (6 atoms, 36 k-points): from 11 s (bands at 7 k-points) to 23 s (bands at 42 k-points) on 4 vCPUs (Intel Xeon), summing to 47 s.", "r²SCAN+SOC single point with band energies (6 atoms, 36 k-points, with a search for the band edges over many further k-points): 62 s on 16 vCPUs (Intel Xeon).", "Together these used 21 vCPU-minutes."]}}